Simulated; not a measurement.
{"formula": "TlWOCl4", "space_group": "C2/m", "property": "orbital make-up of the electronic states", "method": {"name": "r²SCAN+U+rVV10 (U = 3 eV on W), with Löwdin's projections of the states", "program": "our DFT code", "known_error": "In our tests on eleven compounds of Cr to Ni, VASP's U, which acts on other orbitals than our DFT code's, gave the d states 1 to 9 points more of the valence edge, in one made the lowest empty state another band's, and moved the d states' centre up by up to 0.4 eV and the anion's p down by up to 0.6 in the five where those were compared, while another choice of orbitals often changes a share by 10 to 60% of itself."}, "notes": ["Our DFT code projects the states on free atoms' orbitals, made orthogonal by Löwdin's method, and our own script averages over energy, so counts and shares are approximate.", "A shell's centre is the mean energy of the middle 80% of its filled states, over all its element's atoms, and its marks are the means around their 10% and 90% points. Its count includes its share of the bonds, so a formally empty shell has one too.", "What a shell has below the lowest energy that is counted, as in the 2s bands of N, O and F, is left out, so its count can be short.", "Energies are from the valence-band top, and states are counted down to −12 eV, or −17 for Tl 6s. A shell may have gaps between its marks, so its centre is a mean and needn't be a level. Weight in a distant band can pull a mark far out, and the centre too.", "The U lowers the filled states of the shell that it acts on and raises the empty ones, so these figures depend on its size.", "The shares of the highest filled and the lowest empty state are means over any states that are degenerate with them. Those within 0.3 eV can differ, since a flatter band nearby can outweigh that state.", "The rest of the states lies in shells that aren't named, such as most elements' outer s, or in no orbital, as between the atoms. Most metals' empty p shells aren't projected on, so their neighbours' counts and shares take in part of that weight.", "These states are calculated without spin–orbit coupling, which would split Tl 6p and W 5d.", "The remaining notes are on the crystal's structure and ground state.", "The magnetic orders were compared without spin–orbit coupling, which is strong on W, and can change which is lowest.", "r²SCAN+U+rVV10 can choose the wrong magnetic order, or give one to a crystal that really has none.", "A U can give moments to a compound with one d electron that really has none, as it does the metal SrVO₃, and VO₂, whose ions really pair."], "caution": "The crystal's structure or ground state is in some doubt; see the notes after the results.", "structure": {"cell": {"a": 12.139, "b": 3.777, "c": 7.54, "beta": 109.38}, "sites": [["Tl", "2a", 0, 0, 0], ["W", "2d", 0, 0.5, 0.5], ["O", "2c", 0, 0, 0.5], ["Cl", "4i", 0.3501, 0, 0.2004], ["Cl", "4i", 0.3596, 0, 0.6559]], "relaxed_in": "r²SCAN+U+rVV10 (U = 3 eV on W)", "starting_structure": "a calculated one, made by putting other elements into a structure from the Materials Project or the Crystallography Open Database and relaxing it with the learned potential PET-OMat"}, "values": {"filled_shells": {"Tl 6s": {"electrons_per_atom": 1.9, "centre_eV": -3.6, "lower_mark_eV": -5.7, "upper_mark_eV": -1.0}, "Tl 6p": {"electrons_per_atom": 0.6, "centre_eV": -3.27, "lower_mark_eV": -5.3, "upper_mark_eV": -1.6}, "W 5d": {"electrons_per_atom": 3.5, "centre_eV": -4.57, "lower_mark_eV": -6.5, "upper_mark_eV": -1.3}, "O 2p": {"electrons_per_atom": 4.8, "centre_eV": -4.87, "lower_mark_eV": -7.6, "upper_mark_eV": -2.2}, "Cl 3p": {"electrons_per_atom": 5.3, "centre_eV": -2.85, "lower_mark_eV": -5.0, "upper_mark_eV": -1.5}}, "shares_within_0.3_eV_of_the_valence_band_top_percent": {"Cl 3p": 57, "W 5d": 29, "Tl 6s": 11, "Tl 6p": 2, "the rest": 1}, "shares_within_0.3_eV_of_the_conduction_band_bottom_percent": {"W 5d": 71, "Cl 3p": 25, "O 2p": 2, "Tl 6p": 1, "the rest": 1}, "shares_of_the_highest_filled_state_percent": {"Cl 3p": 59, "W 5d": 26, "Tl 6s": 12, "Tl 6p": 2, "the rest": 1}, "shares_of_the_lowest_empty_state_percent": {"W 5d": 72, "Cl 3p": 27, "the rest": 1}}, "ground_state": {"method": "r²SCAN+U+rVV10", "program": "our DFT code", "energy_above_hull_meV_per_atom": 0, "magnetic_order": "antiferromagnetic"}, "notes_on_the_results": {"notes": ["The remaining notes are on the crystal's structure and ground state.", "The electrons with a U may settle in several states, and this is the lowest that a search found in this cell.", "The gap in r²SCAN+U+rVV10 may be too narrow, but a U on Mo or W can also open a gap in a crystal that is really a metal."]}, "run_times": {"this_property": ["Our DFT code, r²SCAN+U+rVV10 single point with density of states (14 atoms, 8×8×8 k-mesh, 16×16×16 k-mesh for the density of states, spin-polarised): 3.4 min on 16 vCPUs (AMD EPYC)."]}}